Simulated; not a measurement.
{"formula": "Sr2Mg3Zn4", "space_group": "Cmce", "property": "electric field gradients and quadrupole couplings", "method": {"name": "r²SCAN", "program": "dft", "known_error": "In our tests on 74 crystals, 83 quadrupole couplings of various elements lay typically 10% from the measured ones, and within 25% four times in five, though small ones can be far off."}, "notes": ["The gradients are for atoms at rest. Vzz is the tensor's principal value of largest size. A coupling is the size of eQVzz/h, for the isotope's tabulated quadrupole moment Q (Stone, IAEA, INDC(NDS)-0833, 2021). A site's number counts its element's sites in the structure's order."], "caution": "Some of these results are doubtful; see the notes after them.", "values": {"sites": {"Sr": {"Vzz_1e21_V_per_m2": 2.03, "asymmetry": 0.36, "isotope": "87Sr", "quadrupole_coupling_size_MHz": 14.9, "highest_NQR_line_MHz": 2.46}, "Mg1": {"Vzz_1e21_V_per_m2": 0.85, "asymmetry": 0.44, "isotope": "25Mg", "quadrupole_coupling_size_MHz": 4.09, "highest_NQR_line_MHz": 1.18}, "Mg2": {"Vzz_1e21_V_per_m2": 1.12, "asymmetry": 0.36, "isotope": "25Mg", "quadrupole_coupling_size_MHz": 5.41, "highest_NQR_line_MHz": 1.58}, "Zn1": {"Vzz_1e21_V_per_m2": 3.95, "asymmetry": 0.4, "Vzz_axis": "at 88° to its shortest bond (to Mg)", "isotope": "67Zn", "quadrupole_coupling_size_MHz": 11.6, "highest_NQR_line_MHz": 3.39}, "Zn2": {"Vzz_1e21_V_per_m2": 0.94, "asymmetry": 0.27, "Vzz_axis": "at 89° to its shortest bond (to Mg)", "isotope": "67Zn", "quadrupole_coupling_size_MHz": 2.79, "highest_NQR_line_MHz": 0.824}}}, "structure": {"cell": {"a": 6.328, "b": 17.596, "c": 7.637}, "sites": [["Sr", "8f", 0, 0.1008, 0.4003], ["Mg", "4a", 0, 0, 0], ["Mg", "8e", 0.25, 0.2643, 0.25], ["Zn", "8e", 0.25, 0.4263, 0.25], ["Zn", "8f", 0, 0.1592, 0.9897]], "relaxed_in": "r²SCAN", "starting_structure": "a calculated one from the Alexandria database"}, "ground_state": {"method": "r²SCAN", "program": "dft", "energy_above_hull_meV_per_atom": 71, "magnetic_order": "none"}, "notes_on_the_results": {"notes": ["At Zn2, a coarser mesh of k-points changes the gradient by 9%.", "At Sr, Mg1 and Mg2, a coarser mesh of k-points may change the gradient by up to a quarter, or by 0.04 × 10²¹ V/m² where it is small."]}, "run_times": {"this_property": ["r²SCAN single point with electric field gradients, 2 runs (18 atoms): 21 s (216 k-points) and 36 s (480 k-points) on 16 vCPUs (Intel Xeon)."]}}